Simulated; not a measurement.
{"formula": "Mg3Sb2", "space_group": "P-3m1", "property": "point defect", "of": {"defect": "Sc on Mg's site", "site": ["Mg", "1a", 0, 0, 0]}, "method": {"name": "HSE06 supercell at one k-point, with the atoms held where r²SCAN+rVV10 left them after a search in PBEsol, and corrected for its size", "program": "VASP 6.6.1, with our DFT code for the band gap and the permittivities, and pydefect 0.10.1 for the correction", "known_error": "Twenty donors' levels were 0.13 eV from measured ones on average, but the eight deeper than 0.1 eV were 0.3 off and the worst 1.2."}, "notes": ["Charges from +1 to −1 were calculated, in a supercell of 50 atoms whose images lie 10.7 Å apart. There, at one mean-value k-point, away from Γ, VASP relaxed twelve defect structures with PBEsol, and then, with r²SCAN+rVV10, the best at each charge that the defect held. A relaxation stops, often at its first step in the second functional, once it is predicted to gain under 4 meV more in the first or 8 meV in the second, and that gain is counted. One that runs out of steps may have up to 50 meV left. The size correction (after Kumagai and Oba) uses a static permittivity of 25 to 27 by axis. Of two sites it is on the one that is lowest at a charge of +1, by 0.42 eV in PBEsol. Its other charges were started only there, and on another site its levels may differ.", "Only the nearest neighbours are listed, so longer bonds may be left out.", "The remaining notes are on the crystal's structure and ground state.", "A real form can lie above another if it is made at high pressure or temperature. DFT can also misrank two forms, as r²SCAN puts rutile above anatase, and hcp Co above bcc.", "Without spin–orbit coupling, a narrow gap in r²SCAN+rVV10 of a compound of Sb, Te, Hg or Tl can be too wide as well as too narrow.", "With spin–orbit coupling a gap in r²SCAN+rVV10 is usually too narrow, so it needn't be nearer the real one than the gap without."], "caution": "Some of these results are doubtful; see the notes after them.", "values": {"host_band_gap_eV": 0.62, "stable_charges": [1, 0], "transition_levels": [{"charges": "+1/0", "above_valence_band_eV": 0.55, "below_conduction_band_eV": 0.07}]}, "structure": {"cell": {"a": 4.554, "c": 7.216}, "sites": [["Mg", "1a", 0, 0, 0], ["Mg", "2d", "1/3", "2/3", 0.3666], ["Sb", "2d", "1/3", "2/3", 0.7721]], "relaxed_in": "r²SCAN+rVV10", "starting_structure": "a measured one from the Crystallography Open Database"}, "ground_state": {"method": "r²SCAN+rVV10", "program": "our DFT code", "energy_above_hull_meV_per_atom": 7, "magnetic_order": "none"}, "notes_on_the_results": {"notes": ["VASP then ran HSE06 on three of the defect's structures and on the perfect cell, with the atoms held. Those are the states that were stable in r²SCAN or might become so, with any other spin that lay lowest in PBEsol but that neither of the two could hold, and the hybrid hasn't tested any other charge. The valence-band top is the perfect cell's highest level, moved by r²SCAN's step from its k-point to the true top, and the gap of 0.6 eV is HSE06's by our DFT code. These values leave out spin–orbit coupling, which narrows the ground state's gap by 0.12 eV.", "As the Fermi level rises through the gap, the defect's charge goes from +1 to 0. (+1/0) lies 0.55 eV above the valence-band top and 0.07 eV below the conduction-band bottom. No negative state was found to be stable in the gap (though the crossing (0/−1) lies only 0.16 eV inside the conduction band).", "Counting from the valence-band top, the study from r²SCAN+rVV10's energies, in the same gap, has (+1/0) at 0.57 eV.", "At a charge of +1, it has 6 Sb at 3.04 to 3.07 Å and 6 Mg at 3.75 to 3.77 Å, where Mg had 6 Sb at 3.10 Å and 6 Mg at 3.73 Å. At a charge of 0, with one unpaired electron and 51% of the atoms' spin on one Sc, it has 6 Sb at 3.08 Å and 6 Mg at 3.73 Å, where Mg had 6 Sb at 3.10 Å and 6 Mg at 3.73 Å.", "Where Sc has a partly filled d or f shell, its levels are less sure, since its structures and spins come from semilocal functionals, and a hybrid too can misplace such a shell. At a charge of −1 the extra electrons spread widely from each of the search's usual starting structures that settled in PBEsol, whose conduction band lies too low. So four distorted starting structures were relaxed again at a k-point where that band lies 0.35 eV higher. None gave a settled structure with those electrons localised in the gap. A DX centre isn't ruled out.", "The remaining notes are on the crystal's structure and ground state.", "The crystal lies 7 meV per atom above another structure of this formula, one from the Materials Project in space group Ia-3."]}, "run_times": {"this_property": ["Our DFT code, r²SCAN single point, 2 runs (5 atoms): 3 s (100 k-points) and 4 s (320 k-points) on 4 vCPUs (AMD EPYC).", "Our DFT code, r²SCAN single point with band energies, 4 runs (5 atoms): from 4 s (240 k-points, bands at 12 k-points) to 7 s (240 k-points, bands at 118 k-points) on 4 vCPUs (AMD EPYC), summing to 23 s.", "Our DFT code, HSE06 single point with band energies (5 atoms, 144 k-points, bands at 2 k-points): 33 s on 16 vCPUs (AMD EPYC).", "Our DFT code, r²SCAN DFPT Γ-point phonons, permittivity and Born charges with their ground state (5 atoms, 144 k-points, 1,152-point k-mesh for the density and further k-points of its own for the field's response): 46 s on 16 vCPUs (AMD EPYC).", "pydefect, finite-size charge corrections, 16 runs: 2 to 3 s each on 4 vCPUs, summing to 38 s.", "Its runs, timed or not, include those on the perfect crystal, and the semilocal search for the defect's structures."]}}